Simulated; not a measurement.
{"formula": "Ni2VTe3", "space_group": "P2_1/m", "property": "Bader charges", "method": {"name": "r²SCAN+rVV10, with Bader's analysis of the density", "program": "our DFT code", "known_error": "In our tests on over 100 crystals, our DFT code's and VASP's mean charges of an element differed by 0.01 e in the median, and by about 0.3 e at most, in perchlorates, where our DFT code's match a calculation with all the electrons."}, "notes": ["Sites are numbered by element in the order of the structure's list, and are given only where an element's atoms differ by 0.05 e or more.", "A Bader charge is not an oxidation state: in a salt it's usually smaller, and in an alloy it also counts how the atoms share the space.", "Our own script averages the atoms' charges, and gives any maximum of the density on a bond between two like atoms of a non-metal or metalloid to those atoms.", "Electrons between the atoms, as in an electride, count as an atom's unless the density has a maximum there.", "The values leave out spin–orbit coupling.", "The remaining notes are on the crystal's structure and ground state.", "r²SCAN+rVV10 can give a metal moments that are too large, or that the real one lacks, and can choose the wrong order."], "structure": {"cell": {"a": 7.428, "b": 3.706, "c": 10.075, "beta": 108.17}, "sites": [["Ni", "2e", 0.0437, 0.25, 0.435], ["Ni", "2e", 0.5913, 0.25, 0.0871], ["V", "2e", 0.2057, 0.25, 0.6995], ["Te", "2e", 0.5723, 0.25, 0.8317], ["Te", "2e", 0.722, 0.25, 0.4913], ["Te", "2e", 0.9456, 0.25, 0.1722]], "relaxed_in": "r²SCAN+rVV10", "starting_structure": "a calculated one, made by putting other elements into a structure from the Materials Project or the Crystallography Open Database and relaxing it with the learned potential PET-OMat"}, "values": {"mean_charges_e": {"Ni": -0.11, "V": 1.15, "Te": -0.31}, "charges_of_unlike_sites_e": {"Ni1": -0.22, "Ni2": -0.01, "Te1": -0.25, "Te2": -0.27, "Te3": -0.4}, "mean_basin_volumes_Å3": {"Ni": 12.9, "V": 10.8, "Te": 31.7}}, "ground_state": {"method": "r²SCAN+rVV10", "program": "our DFT code", "energy_above_hull_meV_per_atom": 1, "magnetic_order": "antiferromagnetic"}, "run_times": {"this_property": ["Our DFT code, r²SCAN+rVV10 single point with Bader charges (24 atoms, 168 k-points, spin-polarised): 5.5 min on 16 vCPUs (AMD EPYC)."]}}